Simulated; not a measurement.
{"formula": "RuBe2", "space_group": "P6_3/mmc", "property": "magnetic ground state among collinear orders", "method": {"name": "r²SCAN", "program": "dft", "known_error": "On metals with no moment on V to Ni or in an f shell in our tests, it told rightly whether a magnet has a net moment or is an antiferromagnet in 4 of 7, gave moments to 7 of 18 that have no magnetic order, and made weak magnets' moments several times too large. Its competing phases and elements may have used one too. Put on one zero, their energies agreed within 0.13 meV per atom in nine of ten, but about one magnetic run in fifty ended in another state."}, "notes": ["The moments are spins alone, and a site's is that within a sphere whose radius is about 0.4 of its atom's shortest bond.", "The polarisation is averaged over about 0.1 eV.", "A real form can lie above another if it is made at high pressure or temperature. DFT can also misrank two forms, as r²SCAN puts rutile above anatase, and hcp Co above bcc."], "caution": "Some of these results are doubtful; see the notes after them.", "structure": {"cell": {"a": 4.322, "c": 7.016}, "sites": [["Ru", "4f", "1/3", "2/3", 0.0617], ["Be", "2a", 0, 0, 0], ["Be", "6h", 0.8308, 0.6616, 0.25]], "relaxed_in": "r²SCAN", "starting_structure": "a calculated one from the Materials Project"}, "values": {"magnetic_order": "ferromagnetic", "kind_of_order_is_decided_in_this_method": false, "net_moment_μB_per_formula_unit": 0.32, "magnetisation_T": 0.13, "site_moments_μB": {"Ru": 0.32}, "spin_polarisation_at_fermi_level_percent": 18, "list_of_orders": [{"order": "parallel spins", "energy_meV_per_magnetic_atom": 0}, {"order": "no moments", "energy_meV_per_magnetic_atom": 0.1}]}, "ground_state": {"method": "r²SCAN", "program": "dft", "energy_above_hull_meV_per_atom": 91}, "notes_on_the_results": {"notes": ["By their coarse meshes of k-points, the list's energies can be several meV off.", "The crystal lies 91 meV per atom above another structure of this formula, one from our own calculations in space group P-62m.", "The magnetic order is undecided, since the lowest states are too close to rank with confidence. One of them has no moments, and the values are for another. DFT often gives a metal weak moments that the real one lacks, so this one's may not be real.", "This is the lowest state found from ten collinear starts. The list's distances and energies, per Ru, are from rougher runs with fewer k-points, on the structure relaxed from parallel spins. With the full k-points, and relaxed only where that promised a gain, the best other state lies 1.4 meV per Ru higher.", "The ground state leaves out spin–orbit coupling, which is strong on Ru, and can change or remove the moments, and with them the order and any gap."]}}